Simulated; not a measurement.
{"formula": "La5Ga2Ge", "space_group": "I4/mcm", "property": "a calculation that gave no result", "of": {"calculation": "magnetocrystalline anisotropy", "settings": {"functional": "r2SCAN", "self-consistent": false}}, "method": {"name": "magnetocrystalline anisotropy, for the crystal as relaxed in r²SCAN", "program": "dft"}, "notes": ["The remaining notes are on the crystal's structure and ground state.", "r²SCAN can give a metal moments that are too large, or that the real one lacks, and can choose the wrong order."], "structure": {"cell": {"a": 8.331, "c": 13.587}, "sites": [["La", "4c", 0, 0, 0], ["La", "16l", 0.1731, 0.6731, 0.1499], ["Ga", "8h", 0.3808, 0.8808, 0], ["Ge", "4a", 0, 0, 0.25]], "relaxed_in": "r²SCAN", "starting_structure": "a calculated one from the Alexandria database"}, "ground_state": {"method": "r²SCAN", "program": "dft", "energy_above_hull_meV_per_atom": 19, "magnetic_order": "ferromagnetic"}, "notes_on_the_results": {"notes": ["The anisotropy is not settled, since the spins' response to spin–orbit coupling could not be solved."]}, "run_times": {"this_calculation": ["r²SCAN single point with force-theorem magnetic anisotropy, stopped by an error, 2 runs (16 atoms, 5×5×5 k-mesh, spin-polarised): 2.2 to 4.3 min each on 16 vCPUs (Intel Xeon)."]}}